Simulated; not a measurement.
{"formula": "Sr3AsBrCl2", "space_group": "P4/mmm", "property": "relaxed structure and formation energy", "method": {"name": "r²SCAN+rVV10", "program": "dft"}, "notes": ["A learned potential took the relaxation's first steps, and DFT finished it. No distortion of lower symmetry was looked for, except any that an order of spins or orbitals brings, so the crystal may be unstable against one.", "The hull is built from a list of measured and predicted phases of these elements, in the same method. Most of those were relaxed by a learned potential and then loosely by DFT, which in a few left the potential's cell as it was.", "A label such as Sr1 counts that element's sites, in the structure's order.", "Our list of phases has no other structure of this formula, so none was compared.", "The gap in r²SCAN+rVV10 is typically 20 to 30% too narrow, by our tests."], "values": {"formation_energy_eV_per_atom": -2.291, "energy_above_hull_meV_per_atom": 22, "cohesive_energy_eV_per_atom": 4.15, "band_gap_eV": 1.78, "gap_is_direct": true, "least_direct_gap_eV": 1.78, "density_g_per_cm3": 3.56, "volume_Å3_per_atom": 32.59, "magnetic_order": "none", "dimensions_of_bonding": 3, "is_polar": false, "nearest_neighbours_Å": {"Sr–As": 3.02, "Sr–Cl": 3.02, "Sr–Br": 3.07}, "neighbours": {"Sr1": "2 As at 3.02 Å and 4 Cl at 3.07 Å [SrAs₂Cl₄ octahedron]", "Sr2": "2 Cl at 3.02 Å, 2 As at 3.07 Å and 2 Br at 3.07 Å [SrCl₂As₂Br₂ octahedron]", "As": "6 Sr (2 at 3.02 and 4 at 3.07 Å)", "Br": "4 Sr at 3.07 Å", "Cl": "4 Sr (2 at 3.02 and 2 at 3.07 Å)"}, "lowest_mixture_of_other_formulas": [{"formula": "Sr2AsCl", "space_group": "I4_1/amd", "share_of_atoms": 0.571, "formation_energy_eV_per_atom": -2.015, "structure_is_from": "our own calculations"}, {"formula": "SrBrCl", "space_group": "Pnma", "share_of_atoms": 0.429, "formation_energy_eV_per_atom": -2.713, "structure_is_from": "our own calculations"}], "energy_above_that_mixture_meV_per_atom": 22}, "structure": {"cell": {"a": 6.149, "c": 6.033}, "sites": [["Sr", "1a", 0, 0, 0], ["Sr", "2e", 0, 0.5, 0.5], ["As", "1b", 0, 0, 0.5], ["Br", "1d", 0.5, 0.5, 0.5], ["Cl", "2f", 0, 0.5, 0]], "relaxed_in": "r²SCAN+rVV10", "before_relaxation": {"source": "a calculated one from the Open Quantum Materials Database", "space_group": "P4/mmm", "cell": {"a": 6.208, "c": 6.093}, "sites": [["Sr", "1a", 0, 0, 0], ["Sr", "2e", 0, 0.5, 0.5], ["As", "1b", 0, 0, 0.5], ["Br", "1d", 0.5, 0.5, 0.5], ["Cl", "2f", 0, 0.5, 0]]}}, "notes_on_the_results": {"notes": ["Through its 2 As and 4 Cl, Sr1 shares edges with 8 Sr, and corners with 6 Sr (Sr–As/Cl–Sr 180°). Through its 2 As, 2 Br and 2 Cl, Sr2 shares edges with 8 Sr, and corners with 6 Sr (Sr–Cl/Br/As–Sr 180°).", "The formation energy is relative to fcc Sr (ferromagnetic in r²SCAN+rVV10, unlike the real metal; the moments lower that metal by about 8 meV per Sr atom), grey As, solid Br₂ and Cl₂ molecules.", "No moments survive from a start with parallel spins.", "The band gap is direct, at Γ."], "on_the_method": {"known_error": "On compounds with a large volume per atom in our tests, it missed measured formation enthalpies by 0.06 eV per atom and volumes by 1.7% on average. Its competing phases and elements may have used any of our builds. Put on one zero, their energies agreed within 0.13 meV per atom in nine of ten, but about one magnetic run in fifty ended in another state."}}, "run_times": {"relaxation_and_ground_state": ["The learned potential PET-MAD, first guess at the structure, which DFT may not use (7 atoms): 11 s on 4 vCPUs (AMD EPYC).", "r²SCAN+rVV10 single point, 2 runs (7 atoms): 8 s (36 k-points, spin-polarised) and 11 s (180 k-points) on 4 vCPUs (Intel Xeon).", "r²SCAN+rVV10 relaxation (7 atoms, 36 k-points, 5 steps): 11 s on 4 vCPUs (Intel Xeon).", "r²SCAN+rVV10 single point with band energies, 2 runs (7 atoms, 36 k-points): 8 s (bands at 3 k-points) and 17 s (bands at 54 k-points) on 4 vCPUs (Intel Xeon).", "Together these used 4.4 vCPU-minutes."]}}